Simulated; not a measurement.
{"formula": "Y2P4O13", "space_group": "C222_1", "property": "electronic permittivity and Born charges", "method": {"name": "HSE06 perturbation theory, with the ions held, on the structure from r²SCAN", "program": "dft", "known_error": "In our tests of HSE06 on 19 crystals without moments, the electronic permittivity was typically 2% from the measured one, and at worst 35% too low."}, "notes": ["The indices and the reflectance, at normal incidence, hold well below the gap and above the vibrations, and the polarisability is by Clausius and Mossotti's relation. A single permittivity is a mean over directions, and the single index and the reflectance follow from the mean electronic permittivity. The principal indices are listed lowest first, and the birefringence is their spread.", "Tensors have x along a and y in the plane of a and b, and a Born tensor is that of the atom at its site's listed position, with a row for each direction of the field. An element's sites are numbered in the structure's order.", "The structure's stability wasn't tested in HSE06.", "The remaining notes are on the crystal's structure and ground state.", "The gap in r²SCAN is typically 20 to 30% too narrow, by our tests."], "caution": "The crystal's structure or ground state is in some doubt; see the notes after the results.", "values": {"electronic_permittivity": 2.55, "refractive_index": 1.6, "principal_refractive_indices": [1.571, 1.596, 1.619], "birefringence": 0.048, "reflectance_below_the_gap": 0.053, "electronic_polarisability_Å3_per_formula_unit": 21.3, "electronic_permittivity_tensor": [[2.47, 0, 0], [0, 2.55, 0], [0, 0, 2.62]], "born_charges_e": [{"site": "Y", "mean": 3.97, "tensor": [[3.76, -0.25, -0.16], [-0.03, 4.12, 0.01], [-0.01, -0.27, 4.02]]}, {"site": "P1", "mean": 3.75, "tensor": [[3.59, 0.23, 0.17], [-0.29, 3.78, 0.52], [0.18, -0.02, 3.89]]}, {"site": "P2", "mean": 3.67, "tensor": [[3.34, -0.27, 0.16], [0.09, 3.6, 0.36], [-0.13, -0.39, 4.07]]}, {"site": "O1", "mean": -1.78, "tensor": [[-3.27, 0, -0.34], [0, -1.03, 0], [-0.26, 0, -1.04]]}, {"site": "O2", "mean": -1.79, "tensor": [[-2.44, 0.17, -0.46], [0.11, -1.04, 0.18], [-0.46, 0.06, -1.88]]}, {"site": "O3", "mean": -1.83, "tensor": [[-2.43, -0.04, -0.46], [-0.05, -0.99, -0.14], [-0.34, -0.06, -2.05]]}, {"site": "O4", "mean": -1.76, "tensor": [[-1.02, 0.13, -0.33], [0.05, -1.75, 0.98], [-0.18, 1.05, -2.5]]}, {"site": "O5", "mean": -1.67, "tensor": [[-1.15, 0.23, 0.31], [0.17, -1.39, -0.56], [0.2, -0.72, -2.45]]}, {"site": "O6", "mean": -1.71, "tensor": [[-1.01, 0.27, 0.06], [0.1, -2.99, -0.35], [0.07, -0.34, -1.14]]}, {"site": "O7", "mean": -1.75, "tensor": [[-1.0, 0.1, -0.02], [-0.02, -2.81, -0.76], [0, -0.66, -1.44]]}]}, "structure": {"cell": {"a": 7.041, "b": 17.35, "c": 8.588}, "sites": [["Y", "8c", 0.2502, 0.1465, 0.1467], ["P", "8c", 0.2138, 0.4359, 0.2737], ["P", "8c", 0.2407, 0.1594, 0.5008], ["O", "4b", 0, 0.4109, 0.25], ["O", "8c", 0.0789, 0.3518, 0.9032], ["O", "8c", 0.0787, 0.1574, 0.3828], ["O", "8c", 0.2044, 0.0837, 0.6062], ["O", "8c", 0.2092, 0.1162, 0.8962], ["O", "8c", 0.2336, 0.4797, 0.7017], ["O", "8c", 0.244, 0.2278, 0.6067]], "relaxed_in": "r²SCAN", "starting_structure": "a calculated one from the Materials Project"}, "ground_state": {"method": "r²SCAN", "program": "dft", "energy_above_hull_meV_per_atom": 7, "magnetic_order": "none"}, "notes_on_the_results": {"notes": ["The remaining notes are on the crystal's structure and ground state.", "Learned potentials relaxed some other structures of this formula and put them higher, and DFT didn't calculate them, so one may still be lower."]}, "run_times": {"this_property": ["HSE06 single point (38 atoms, 6 k-points): 32 s on 16 vCPUs (AMD EPYC).", "HSE06 DFPT permittivity and Born charges with their ground state (38 atoms, 6 k-points): 10 min on 16 vCPUs (AMD EPYC).", "Together these used 2.9 vCPU-hours."]}}